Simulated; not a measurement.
{"formula": "SrPd5P2", "space_group": "Immm", "property": "orbital make-up of the electronic states", "method": {"name": "r²SCAN, with Löwdin's projections of the states", "program": "our DFT code", "known_error": "In our tests on 61 crystals, our DFT code and VASP agreed within 0.05 eV on a centre and 1 point on a share nine times in ten, but another choice of orbitals often changes a share by 10 to 60% of itself, and typically moves a centre by 0.1 eV, or by 0.3 for an early metal's d and 0.7 for a metal's p."}, "notes": ["Our DFT code projects the states on free atoms' orbitals, made orthogonal by Löwdin's method, and our own script averages over energy, so counts and shares are approximate.", "A shell's centre is the mean energy of the middle 80% of its filled states, over all its element's atoms, and its marks are the means around their 10% and 90% points. Its count includes its share of the bonds, so a formally empty shell has one too.", "Energies are from the Fermi level, and states are counted down to −12 eV, or −17 for P 3p. A shell may have gaps between its marks, so its centre is a mean and needn't be a level. Weight in a distant band can pull a mark far out, and the centre too.", "Densities of states are of both spins, and are converged to about 5%, except beside narrow peaks and in dips. Those at the Fermi level are averaged over about 0.1 eV, so beside a steep edge they take in its tail.", "The rest of the states lies in shells that aren't named, such as most elements' outer s, or in no orbital, as between the atoms. Most metals' empty p shells aren't projected on, so their neighbours' counts and shares take in part of that weight.", "The empty d shell of Sr is projected on for the shares, and not for the counts.", "The d shell of Sr is wide enough to take in part of the neighbours' states, so its weight at the Fermi level can be too high."], "structure": {"cell": {"a": 4.119, "b": 6.944, "c": 9.544}, "sites": [["Sr", "2a", 0, 0, 0], ["Pd", "2d", 0.5, 0, 0.5], ["Pd", "8l", 0, 0.196, 0.3414], ["P", "4j", 0.5, 0, 0.2585]], "relaxed_in": "r²SCAN", "starting_structure": "a calculated one from the Open Quantum Materials Database"}, "values": {"filled_shells": {"Pd 4d": {"electrons_per_atom": 9.3, "centre_eV": -3.27, "lower_mark_eV": -5.5, "upper_mark_eV": -1.5}, "P 3p": {"electrons_per_atom": 3.7, "centre_eV": -4.67, "lower_mark_eV": -6.6, "upper_mark_eV": -0.7}}, "states_at_the_fermi_level_per_eV_per_atom": 0.66, "mean_states_per_eV_per_atom_in_ranges_from_the_fermi_level": {"−1.5 to 0 eV": 0.49, "−0.3 to 0 eV": 0.6, "0 to 0.3 eV": 0.44, "0 to 1.5 eV": 0.38}, "shares_at_the_fermi_level_percent": {"Pd 4d": 50, "P 3p": 30, "Sr 4d": 8, "the rest": 12}, "states_at_the_fermi_level_per_eV_per_atom_of_its_element": {"Sr 4d": 0.44, "Pd 4d": 0.53, "P 3p": 0.79}}, "ground_state": {"method": "r²SCAN", "program": "our DFT code", "energy_above_hull_meV_per_atom": 41, "magnetic_order": "none"}, "notes_on_the_results": {"notes": ["Within 1.5 eV of the Fermi level the density of states, per eV and atom and averaged over about 0.1 eV, is highest (0.69) at the lower end of that range. Within 1.5 eV of the Fermi level it is lowest (0.27) at the upper end of that range."]}, "run_times": {"this_property": ["Our DFT code, r²SCAN single point with density of states, 2 runs (8 atoms, 10×10×10 k-mesh, 19×19×19 k-mesh for the density of states): 49 to 52 s each on 16 vCPUs (AMD EPYC).", "Of these, the runs added for the analysis of the shells (methods run: r²SCAN) used 14 vCPU-minutes.", "Of these, the runs added for the analysis of the Fermi level (methods run: r²SCAN) used 13 vCPU-minutes.", "A calculation may also rest on runs that weren't added for it."]}}